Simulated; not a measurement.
{"formula": "AgCuAl2O4", "space_group": "P-6m2", "property": "surface energy and band edges", "of": {"face": "(0 0 0 1)", "termination": "half a plane of Ag, with O at 2.11 Å beneath it as cut"}, "method": {"name": "r²SCAN on a slab, with HSE06 for the band edges that are marked so", "program": "dft", "known_error": "In our tests on ten faces, ionisation energies were on average 0.4 eV off in HSE06 and 0.8 in r²SCAN, and up to 1.1 and 1.7 too low (MgO), and seven faces' affinities 0.3 and 0.4 eV off on average, and up to 0.9 and 1.2; the surface energy is untested."}, "notes": ["The band edges given are the crystal's own.", "The surface stress is rough: in our test on one face of a metal, it went from 0.8 to 1.9 N/m with the mesh and the thickness.", "The cut leaves half of one plane on each side, and a face that ends in a whole plane can have very different values.", "The cut breaks 28.2 Ag–Ag (2.86 Å) and 14.1 Ag–O (2.11 Å) bonds per nm², for the two new faces together.", "The Ag–Ag pairs were taken for bonds by their distances alone. Here those atoms are at most weakly bonded to each other, so those pairs are better read as contacts.", "The slab is bare and stoichiometric. A learned potential (PET-OMat) chose its cut and starting positions, from which r²SCAN relaxed it, with its middle held. A reconstruction may have been missed.", "The remaining notes are on the crystal's structure and ground state.", "r²SCAN binds monovalent Cu in oxides too weakly against divalent Cu and the metal, by about 0.1 eV for each Cu atom in our test against measurement. So it makes Cu₂O unstable against CuO and Cu, though the real one is stable.", "r²SCAN puts Cu's and Ag's filled d levels too high, so such a compound's gap is typically 0.8 to 1.5 eV too narrow, and can close."], "caution": "Some of these results are doubtful; see the notes after them.", "values": {"surface_energy_J_per_m2": 1.68, "ionisation_energy_eV": 3.85, "electron_affinity_eV": 2.6, "ionisation_energy_hse06_eV": 3.51, "electron_affinity_hse06_eV": 1.16, "work_function_eV": 3.75, "gap_at_face_eV": 0.0, "tensile_surface_stress_averaged_over_directions_N_per_m": 1.7, "outer_atoms_move_out_from_slab_middle_A": {"Ag": -0.39}}, "structure": {"cell": {"a": 2.864, "c": 11.775}, "sites": [["Ag", "1a", 0, 0, 0], ["Cu", "1d", "1/3", "2/3", 0.5], ["Al", "2i", "2/3", "1/3", 0.2606], ["O", "2g", 0, 0, 0.1794], ["O", "2h", "1/3", "2/3", 0.3421]], "relaxed_in": "r²SCAN", "starting_structure": "a calculated one from the Open Quantum Materials Database", "slab": {"atoms": 32, "thickness_A": 23.6, "surface_cell": {"a": 2.86, "b": 4.96, "gamma": 90.0}}}, "ground_state": {"method": "r²SCAN", "program": "dft", "energy_above_hull_meV_per_atom": 27, "magnetic_order": "none"}, "notes_on_the_results": {"notes": ["Relaxing moves Ag atoms by up to 1.6 Å, so the values are of a face that has rearranged, and may no longer end as it was cut.", "The face has states of its own at the Fermi level. Moments or a larger reconstruction could open a gap and lower the energy.", "HSE06 was run on a mesh that is coarse for a slab with no gap, so its band edges are less sure.", "HSE06 changes the step in potential across the face by 1.2 eV, far more than usual, so its band edges are less sure."]}, "run_times": {"this_property": ["The learned potential PET-OMat, first guess at the structure, which DFT may not use (8 atoms): 10 s on 4 vCPUs (AMD EPYC).", "The learned potential PET-OMat, screening and relaxations of candidate slabs, 4 runs (at most 128 atoms): from 26 s (1 face) to 7.3 min (13 faces) on 16 vCPUs (AMD EPYC), summing to 11 min.", "r²SCAN single point, 10 runs: from 16 s (16 atoms, 209 k-points, cell with vacuum) to 7.3 min (112 atoms, 57 k-points, cell with vacuum) on 16 vCPUs, summing to 18 min.", "r²SCAN single point, 8 runs: from 8 s (8 atoms, 140 k-points) to 2.6 min (8 atoms, 3,021 k-points) on 4 vCPUs, summing to 6.4 min.", "r²SCAN relaxation in a fixed cell, 4 runs (cell with vacuum): from 19 s (40 atoms, 12 k-points, 4 steps) to 54 s (32 atoms, 104 k-points, 4 steps) on 16 vCPUs, summing to 2.2 min.", "r²SCAN relaxation in a fixed cell (16 atoms, 24 k-points, cell with vacuum, 5 steps): 18 s on 4 vCPUs (AMD EPYC).", "r²SCAN single point with band energies (64 atoms, 30 k-points, bands at 27 k-points, cell with vacuum): 54 s on 16 vCPUs (AMD EPYC).", "r²SCAN single point with band energies, 2 runs (8 atoms, bands at 1 k-point): 4 s (98 k-points) and 5 s (300 k-points) on 4 vCPUs (AMD EPYC).", "HSE06 single point with band energies (8 atoms, 300 k-points, bands at 4 k-points): 23 s on 16 vCPUs (AMD EPYC).", "HSE06 single point, 2 runs (cell with vacuum): 7.3 min (40 atoms, 12 k-points) and 13 min (32 atoms, 35 k-points) on 16 vCPUs.", "Together these used 15 vCPU-hours.", "These runs were for 4 cuts of its faces together."]}}